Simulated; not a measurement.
{"formula": "AgInTe2", "space_group": "I-42d", "property": "an insulator's quasiparticle gap, as photoemission measures it", "method": {"name": "a repeat of G₀W₀, starting from the crystal as relaxed in r²SCAN+rVV10", "program": "VASP 6.6.1", "settings": {"start": "r²SCAN"}, "as_run": ["G₀W₀ was repeated only on a coarser k-mesh and with the smaller bases, with no estimate of the repeat's own error. The corrections for finer meshes and for the largest basis are our DFT code's in both results, and are unchecked."], "by_quantity": ["band gap, least direct gap: G₀W₀ from r²SCAN"], "the_first_calculation_in_general": "One step of many-body perturbation theory corrects a starting functional's band edges for screened exchange and correlation. Excitons, phonons and spin–orbit coupling, which usually lower absorption edges, are left out. Started from r²SCAN it averaged 0.1 eV above 24 simple solids' measured gaps, and started from HSE06 0.3, scattering by 0.2. From r²SCAN, shallow filled d levels left gaps too narrow, by 1.4 eV in CuCl and 0.5 in ZnO, probably partly because our basis is incomplete. Our DFT code calculates the quasiparticle levels. Our own scripts extrapolate them in plane waves and k-points, interpolate the corrections onto the crystal's denser bands, and for heavy atoms may estimate spin–orbit coupling from its effect in r²SCAN."}, "notes": ["VASP repeated G₀W₀ from r²SCAN on the ground state's structure, with its own PAW files, on 4 k-points. VASP also repeated the runs that extrapolate the basis, up to a cutoff of 165 eV in the screening, on a coarse mesh. The corrections for finer meshes and higher cutoffs are our DFT code's."], "caution": "Some of these results are doubtful; see the notes after them.", "structure": {"cell": {"a": 6.481, "c": 12.74}, "sites": [["Ag", "4a", 0, 0, 0], ["In", "4b", 0, 0, 0.5], ["Te", "8d", 0.2459, 0.25, 0.125]], "relaxed_in": "r²SCAN+rVV10", "starting_structure": "a measured one from the Crystallography Open Database"}, "values": {"band_gap_by_G₀W₀_from_r²SCAN_in_eV": 1.05, "least_direct_gap_by_G₀W₀_from_r²SCAN_in_eV": 1.05, "excess_of_the_least_direct_gap_over_the_band_gap_by_G₀W₀_from_r²SCAN_in_eV": 0}, "notes_on_the_results": {"notes": ["Band gap by G₀W₀: 1.05 eV with VASP's runs in place of those of our DFT code, against 1.01 from our DFT code alone.", "G₀W₀ was repeated only on a coarser k-mesh and with the smaller bases, with no estimate of the repeat's own error. The corrections for finer meshes and for the largest basis are our DFT code's in both results, and are unchecked."]}, "run_times": {"this_calculation": ["VASP, G₀W₀@r²SCAN quasiparticle energies with their ground state, 3 runs (8 atoms, 4 k-points): from 5.8 min (736 bands, 105 eV screening cutoff) to 20 min (1,376 bands, 165 eV screening cutoff) on 16 vCPUs (AMD EPYC), summing to 38 min."]}}